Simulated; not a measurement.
{"series": "ZnO with n Be on cation sites, in a cell of 48 formula units, stress-free", "what_changes": "the number n", "about": "These values are gathered from the members' own records, and the series may have further members that aren't given here. A pair of members is compared in the methods that have both. The methods disagree on it if two put it in opposite orders, each by more than any stated margin, and it's otherwise too close to tell if one is within that margin. Signs are counted likewise. A percentage is null where the mean size is within the margin. Agreement between methods doesn't show that they're right.", "quantities": [{"quantity": "the rock salt phase's energy over the wurtzite phase's, in meV per formula unit", "methods_and_checks": ["DFT, from structures that the learned potential PET-MAD proposed. Each semilocal functional has its own relaxations, and any other method is a single point on those of r²SCAN+rVV10. Rock salt's cations are always quasi-random. The nearest checks against measurements follow, for r²SCAN+rVV10. The dopant's share past which rock salt is lower than wurtzite, against where it first appears in films: 33% off on 4 values (mark 25%). This missed our marks. It's 49% against 35 to 40% in AlScN, 37% against 58% in ZnMgO, and 19% against 30% in AlCrN."], "members": [{"member": "n = 0 (Zn48O48)", "r²SCAN+rVV10": 151.7, "r²SCAN": 205.9, "PBEsol": 224.2, "LDA": 216.7, "HSE06": 263.4, "RPA@r²SCAN": 161.8}, {"member": "n = 2 (Zn46Be2O48)", "r²SCAN+rVV10": 192.9, "r²SCAN": 241.2, "PBEsol": 257.3, "LDA": 253.9, "HSE06": 291.6}, {"member": "n = 4 (Zn44Be4O48)", "r²SCAN+rVV10": 221.4, "r²SCAN": 263.6, "PBEsol": 278.5, "LDA": 279.0, "HSE06": 307.2}, {"member": "n = 8 (Zn40Be8O48)", "r²SCAN+rVV10": 264.2, "r²SCAN": 295.4, "PBEsol": 305.4, "LDA": 312.3, "HSE06": 327.0}, {"member": "n = 12 (Zn36Be12O48)", "note": "Its own record lists a doubt. In r²SCAN, the rock salt phase distorted past our own limit of 0.40 Å rms. In PBEsol, the rock salt phase distorted past our own limit of 0.40 Å rms. In LDA, the rock salt phase distorted past our own limit of 0.40 Å rms.", "r²SCAN+rVV10": 326.0, "HSE06": 368.5}, {"member": "n = 16 (Zn32Be16O48)", "note": "No value, as the rock salt phase distorted past our own limit of 0.40 Å rms."}, {"member": "n = 20 (Zn28Be20O48)", "note": "No value, as the rock salt phase distorted past our own limit of 0.40 Å rms."}, {"member": "n = 24 (Zn24Be24O48)", "note": "No value, as the rock salt phase distorted past our own limit of 0.40 Å rms."}], "agreement": {"margin": 2.0, "all methods": {"on_each_member's_sign": {"agree": 5, "disagree": 0}, "on_each_pair's_order": {"agree": 10, "disagree": 0}}, "HSE06 against r²SCAN+rVV10": {"on_each_member's_sign": {"agree": 5, "disagree": 0}, "on_each_pair's_order": {"agree": 10, "disagree": 0}, "mean_difference": 80.3, "mean_absolute_difference_as_percent_of_the_mean_size": 34.7, "mean_absolute_difference_in_changes_between_members_as_percent_of_their_mean_size": 41.5}, "r²SCAN against r²SCAN+rVV10": {"on_each_member's_sign": {"agree": 4, "disagree": 0}, "on_each_pair's_order": {"agree": 6, "disagree": 0}, "mean_difference": 44.0, "mean_absolute_difference_as_percent_of_the_mean_size": 21.2, "mean_absolute_difference_in_changes_between_members_as_percent_of_their_mean_size": 20.5}, "PBEsol against r²SCAN+rVV10": {"on_each_member's_sign": {"agree": 4, "disagree": 0}, "on_each_pair's_order": {"agree": 6, "disagree": 0}, "mean_difference": 58.8, "mean_absolute_difference_as_percent_of_the_mean_size": 28.3, "mean_absolute_difference_in_changes_between_members_as_percent_of_their_mean_size": 27.7}, "LDA against r²SCAN+rVV10": {"on_each_member's_sign": {"agree": 4, "disagree": 0}, "on_each_pair's_order": {"agree": 6, "disagree": 0}, "mean_difference": 57.9, "mean_absolute_difference_as_percent_of_the_mean_size": 27.9, "mean_absolute_difference_in_changes_between_members_as_percent_of_their_mean_size": 14.8}}}, {"quantity": "the wurtzite phase's gap, in eV", "methods_and_checks": ["DFT, from structures that the learned potential PET-MAD proposed. Each semilocal functional has its own relaxations, and any other method is a single point on those of r²SCAN+rVV10. The gap counts a defect's level. The nearest checks against measurements follow. The HSE06 gap, against AlScN, AlBN, AlYN and ZnMgO films: 12% off on 13 values (mark 10%); the changes are 39% off; 7 of 8 go the right way. This missed our marks."], "members": [{"member": "n = 0 (Zn48O48)", "r²SCAN+rVV10": 1.21, "r²SCAN": 1.26, "PBEsol": 0.72, "LDA": 0.81, "HSE06": 2.57, "G₀W₀@r²SCAN": 3.09}, {"member": "n = 2 (Zn46Be2O48)", "r²SCAN+rVV10": 1.34, "r²SCAN": 1.38, "PBEsol": 0.84, "LDA": 0.94, "HSE06": 2.69}, {"member": "n = 4 (Zn44Be4O48)", "r²SCAN+rVV10": 1.47, "r²SCAN": 1.51, "PBEsol": 0.97, "LDA": 1.07, "HSE06": 2.81}, {"member": "n = 8 (Zn40Be8O48)", "r²SCAN+rVV10": 1.77, "r²SCAN": 1.81, "PBEsol": 1.26, "LDA": 1.37, "HSE06": 3.1}, {"member": "n = 12 (Zn36Be12O48)", "r²SCAN+rVV10": 2.09, "r²SCAN": 2.12, "PBEsol": 1.56, "LDA": 1.69, "HSE06": 3.42}, {"member": "n = 16 (Zn32Be16O48)", "r²SCAN+rVV10": 2.36, "r²SCAN": 2.4, "PBEsol": 1.82, "LDA": 1.95, "HSE06": 3.7}, {"member": "n = 20 (Zn28Be20O48)", "r²SCAN+rVV10": 2.67, "r²SCAN": 2.69, "PBEsol": 2.1, "LDA": 2.26, "HSE06": 4.01}, {"member": "n = 24 (Zn24Be24O48)", "r²SCAN+rVV10": 3.03, "r²SCAN": 3.06, "PBEsol": 2.45, "LDA": 2.61, "HSE06": 4.37}], "agreement": {"margin": 0.03, "all methods": {"on_each_member's_sign": {"agree": 8, "disagree": 0}, "on_each_pair's_order": {"agree": 28, "disagree": 0}}, "r²SCAN against r²SCAN+rVV10": {"on_each_member's_sign": {"agree": 8, "disagree": 0}, "on_each_pair's_order": {"agree": 28, "disagree": 0}, "mean_difference": 0.0363, "mean_absolute_difference_as_percent_of_the_mean_size": 1.8, "mean_absolute_difference_in_changes_between_members_as_percent_of_their_mean_size": 1.3}, "PBEsol against r²SCAN+rVV10": {"on_each_member's_sign": {"agree": 8, "disagree": 0}, "on_each_pair's_order": {"agree": 28, "disagree": 0}, "mean_difference": -0.527, "mean_absolute_difference_as_percent_of_the_mean_size": 26.5, "mean_absolute_difference_in_changes_between_members_as_percent_of_their_mean_size": 5.0}, "LDA against r²SCAN+rVV10": {"on_each_member's_sign": {"agree": 8, "disagree": 0}, "on_each_pair's_order": {"agree": 28, "disagree": 0}, "mean_difference": -0.405, "mean_absolute_difference_as_percent_of_the_mean_size": 20.3, "mean_absolute_difference_in_changes_between_members_as_percent_of_their_mean_size": 1.0}, "HSE06 against r²SCAN+rVV10": {"on_each_member's_sign": {"agree": 8, "disagree": 0}, "on_each_pair's_order": {"agree": 28, "disagree": 0}, "mean_difference": 1.34, "mean_absolute_difference_as_percent_of_the_mean_size": 67.3, "mean_absolute_difference_in_changes_between_members_as_percent_of_their_mean_size": 1.4}}}, {"quantity": "the barrier to uniform reversal by the layered hexagonal structure, in meV per formula unit", "methods_and_checks": ["DFT, from structures that the learned potential PET-MAD proposed. Each semilocal functional has its own relaxations, and any other method is a single point on those of r²SCAN+rVV10. A barrier is its top over the starting state, so it leaves out the larger climb from any lower structure on the way. Barriers have no measured values. The nearest checks against measurements follow, for r²SCAN+rVV10. The steepest slope of a uniform reversal's energy against its polarisation, in stress-free cells, against alloy films' coercive fields: 4.0 times as large on 9 values (mark 50%). This missed our marks. In clamped AlScN it's 6 times. Films switch by nuclei and moving walls. That slope's relative changes, against those of coercive fields: the changes are 39% off; 12 of 14 go the right way. This met our marks."], "members": [{"member": "n = 0 (Zn48O48)", "r²SCAN+rVV10": 107.6, "r²SCAN": 118.8, "PBEsol": 121.7, "LDA": 124.4, "HSE06": 131.2, "RPA@r²SCAN": 106.7}, {"member": "n = 2 (Zn46Be2O48)", "r²SCAN+rVV10": 128.1, "r²SCAN": 137.2, "PBEsol": 139.2, "LDA": 143.8, "HSE06": 147.4}, {"member": "n = 4 (Zn44Be4O48)", "r²SCAN+rVV10": 139.6, "r²SCAN": 146.5, "PBEsol": 148.8, "LDA": 155.4, "HSE06": 154.3}, {"member": "n = 8 (Zn40Be8O48)", "r²SCAN+rVV10": 170.3, "r²SCAN": 172.9, "PBEsol": 175.1, "LDA": 185.4, "HSE06": 177.0}, {"member": "n = 12 (Zn36Be12O48)", "r²SCAN+rVV10": 180.9, "r²SCAN": 180.2, "PBEsol": 184.0, "LDA": 196.9, "HSE06": 179.3}, {"member": "n = 16 (Zn32Be16O48)", "r²SCAN+rVV10": 208.6, "r²SCAN": 205.0, "PBEsol": 207.3, "LDA": 222.8, "HSE06": 203.3}, {"member": "n = 20 (Zn28Be20O48)", "r²SCAN+rVV10": 223.4, "r²SCAN": 215.7, "PBEsol": 221.5, "LDA": 240.3, "HSE06": 211.6}, {"member": "n = 24 (Zn24Be24O48)", "r²SCAN+rVV10": 223.7, "r²SCAN": 215.0, "PBEsol": 220.2, "LDA": 240.0, "HSE06": 208.9}], "agreement": {"margin": 2.0, "all methods": {"on_each_member's_sign": {"agree": 8, "disagree": 0}, "on_each_pair's_order": {"agree": 27, "disagree": 0, "too_close_to_tell": 1}}, "r²SCAN against r²SCAN+rVV10": {"on_each_member's_sign": {"agree": 8, "disagree": 0}, "on_each_pair's_order": {"agree": 27, "disagree": 0, "too_close_to_tell": 1}, "mean_difference": 1.14, "mean_absolute_difference_as_percent_of_the_mean_size": 3.7, "mean_absolute_difference_in_changes_between_members_as_percent_of_their_mean_size": 17.1}, "PBEsol against r²SCAN+rVV10": {"on_each_member's_sign": {"agree": 8, "disagree": 0}, "on_each_pair's_order": {"agree": 27, "disagree": 0, "too_close_to_tell": 1}, "mean_difference": 4.45, "mean_absolute_difference_as_percent_of_the_mean_size": 3.5, "mean_absolute_difference_in_changes_between_members_as_percent_of_their_mean_size": 14.7}, "LDA against r²SCAN+rVV10": {"on_each_member's_sign": {"agree": 8, "disagree": 0}, "on_each_pair's_order": {"agree": 27, "disagree": 0, "too_close_to_tell": 1}, "mean_difference": 15.9, "mean_absolute_difference_as_percent_of_the_mean_size": 9.2, "mean_absolute_difference_in_changes_between_members_as_percent_of_their_mean_size": 2.0}, "HSE06 against r²SCAN+rVV10": {"on_each_member's_sign": {"agree": 8, "disagree": 0}, "on_each_pair's_order": {"agree": 27, "disagree": 0, "too_close_to_tell": 1}, "mean_difference": 3.85, "mean_absolute_difference_as_percent_of_the_mean_size": 7.1, "mean_absolute_difference_in_changes_between_members_as_percent_of_their_mean_size": 32.7}}}, {"quantity": "the barrier on the lowest free path found, in meV per formula unit", "methods_and_checks": ["DFT, from structures that the learned potential PET-MAD proposed. Each semilocal functional has its own relaxations, and any other method is a single point on those of r²SCAN+rVV10. A barrier is its top over the starting state, so it leaves out the larger climb from any lower structure on the way. On a free path the rows of atoms needn't reverse in step, so its barrier depends on the cell's size. The main method is r²SCAN+rVV10. The other methods have only the saddle that is highest in the main one. Barriers have no measured values. The nearest checks against measurements follow, for r²SCAN+rVV10. The steepest slope of a uniform reversal's energy against its polarisation, in stress-free cells, against alloy films' coercive fields: 4.0 times as large on 9 values (mark 50%). This missed our marks. In clamped AlScN it's 6 times. Films switch by nuclei and moving walls. That slope's relative changes, against those of coercive fields: the changes are 39% off; 12 of 14 go the right way. This met our marks."], "members": [{"member": "n = 0 (Zn48O48)", "r²SCAN+rVV10": 66.9, "r²SCAN": 61.9, "PBEsol": 59.8, "LDA": 67.2, "HSE06": 55.7}, {"member": "n = 2 (Zn46Be2O48)", "r²SCAN+rVV10": 62.0, "r²SCAN": 56.7, "PBEsol": 54.9, "LDA": 62.3, "HSE06": 49.7}, {"member": "n = 4 (Zn44Be4O48)", "r²SCAN+rVV10": 62.6, "r²SCAN": 57.2, "PBEsol": 55.7, "LDA": 63.2, "HSE06": 50.2}, {"member": "n = 8 (Zn40Be8O48)", "r²SCAN+rVV10": 57.1, "r²SCAN": 52.1, "PBEsol": 51.2, "LDA": 58.2, "HSE06": 45.7}, {"member": "n = 12 (Zn36Be12O48)", "r²SCAN+rVV10": 52.3, "r²SCAN": 46.4, "PBEsol": 46.9, "LDA": 54.2, "HSE06": 38.3}, {"member": "n = 16 (Zn32Be16O48)", "r²SCAN+rVV10": 57.7, "r²SCAN": 52.5, "PBEsol": 51.7, "LDA": 59.7, "HSE06": 45.7}, {"member": "n = 20 (Zn28Be20O48)", "note": "Its own record lists a doubt. On the free path HSE06 has only a point at the r²SCAN+rVV10 top, and is much lower there. Its own top may lie elsewhere on that path and be higher.", "r²SCAN+rVV10": 53.4, "r²SCAN": 44.7, "PBEsol": 48.4, "LDA": 58.6, "HSE06": 33.2}, {"member": "n = 24 (Zn24Be24O48)", "note": "Its own record lists a doubt. On the free path HSE06 has only a point at the r²SCAN+rVV10 top, and is much lower there. Its own top may lie elsewhere on that path and be higher.", "r²SCAN+rVV10": 39.8, "r²SCAN": 33.9, "PBEsol": 37.4, "LDA": 45.1, "HSE06": 24.5}], "agreement": {"margin": 2.0, "all methods": {"on_each_member's_sign": {"agree": 8, "disagree": 0}, "on_each_pair's_order": {"agree": 23, "disagree": 1, "too_close_to_tell": 4}}, "r²SCAN against r²SCAN+rVV10": {"on_each_member's_sign": {"agree": 8, "disagree": 0}, "on_each_pair's_order": {"agree": 25, "disagree": 0, "too_close_to_tell": 3}, "mean_difference": -5.8, "mean_absolute_difference_as_percent_of_the_mean_size": 10.3, "mean_absolute_difference_in_changes_between_members_as_percent_of_their_mean_size": 12.2}, "PBEsol against r²SCAN+rVV10": {"on_each_member's_sign": {"agree": 8, "disagree": 0}, "on_each_pair's_order": {"agree": 25, "disagree": 0, "too_close_to_tell": 3}, "mean_difference": -5.73, "mean_absolute_difference_as_percent_of_the_mean_size": 10.1, "mean_absolute_difference_in_changes_between_members_as_percent_of_their_mean_size": 17.9}, "LDA against r²SCAN+rVV10": {"on_each_member's_sign": {"agree": 8, "disagree": 0}, "on_each_pair's_order": {"agree": 23, "disagree": 0, "too_close_to_tell": 5}, "mean_difference": 2.09, "mean_absolute_difference_as_percent_of_the_mean_size": 3.7, "mean_absolute_difference_in_changes_between_members_as_percent_of_their_mean_size": 24.1}, "HSE06 against r²SCAN+rVV10": {"on_each_member's_sign": {"agree": 8, "disagree": 0}, "on_each_pair's_order": {"agree": 25, "disagree": 0, "too_close_to_tell": 3}, "mean_difference": -13.6, "mean_absolute_difference_as_percent_of_the_mean_size": 24.1, "mean_absolute_difference_in_changes_between_members_as_percent_of_their_mean_size": 33.1}}}, {"quantity": "the polarisation that reverses by the layered hexagonal structure, in μC/cm²", "methods_and_checks": ["DFT, from structures that the learned potential PET-MAD proposed. Each semilocal functional has its own relaxations, and any other method is a single point on those of r²SCAN+rVV10. The nearest checks against measurements follow, for r²SCAN+rVV10. The polarisation, against the remanent one of AlScN, AlBN, AlYN, AlGdN, GaScN and ZnMgO films: 7% off on 15 values (mark 10%); the changes are 37% off; 6 of 6 go the right way. This met our marks."], "members": [{"member": "n = 0 (Zn48O48)", "r²SCAN+rVV10": 85.4, "r²SCAN": 84.9, "PBEsol": 85.6, "LDA": 88.3}, {"member": "n = 2 (Zn46Be2O48)", "r²SCAN+rVV10": 86.9, "r²SCAN": 86.4, "PBEsol": 87.1, "LDA": 89.8}, {"member": "n = 4 (Zn44Be4O48)", "r²SCAN+rVV10": 87.9, "r²SCAN": 87.4, "PBEsol": 88.1, "LDA": 90.8}, {"member": "n = 8 (Zn40Be8O48)", "r²SCAN+rVV10": 90.6, "r²SCAN": 90.0, "PBEsol": 90.8, "LDA": 93.4}, {"member": "n = 12 (Zn36Be12O48)", "r²SCAN+rVV10": 92.6, "r²SCAN": 92.0, "PBEsol": 92.8, "LDA": 95.5}, {"member": "n = 16 (Zn32Be16O48)", "r²SCAN+rVV10": 95.7, "r²SCAN": 95.1, "PBEsol": 95.9, "LDA": 98.9}, {"member": "n = 20 (Zn28Be20O48)", "r²SCAN+rVV10": 99.7, "r²SCAN": 99.0, "PBEsol": 99.8, "LDA": 102.5}, {"member": "n = 24 (Zn24Be24O48)", "r²SCAN+rVV10": 101.2, "r²SCAN": 100.6, "PBEsol": 101.3, "LDA": 104.0}], "agreement": {"margin": 0.3, "all methods": {"on_each_member's_sign": {"agree": 8, "disagree": 0}, "on_each_pair's_order": {"agree": 28, "disagree": 0}}, "r²SCAN against r²SCAN+rVV10": {"on_each_member's_sign": {"agree": 8, "disagree": 0}, "on_each_pair's_order": {"agree": 28, "disagree": 0}, "mean_difference": -0.575, "mean_absolute_difference_as_percent_of_the_mean_size": 0.6, "mean_absolute_difference_in_changes_between_members_as_percent_of_their_mean_size": 1.1}, "PBEsol against r²SCAN+rVV10": {"on_each_member's_sign": {"agree": 8, "disagree": 0}, "on_each_pair's_order": {"agree": 28, "disagree": 0}, "mean_difference": 0.175, "mean_absolute_difference_as_percent_of_the_mean_size": 0.2, "mean_absolute_difference_in_changes_between_members_as_percent_of_their_mean_size": 0.6}, "LDA against r²SCAN+rVV10": {"on_each_member's_sign": {"agree": 8, "disagree": 0}, "on_each_pair's_order": {"agree": 28, "disagree": 0}, "mean_difference": 2.9, "mean_absolute_difference_as_percent_of_the_mean_size": 3.1, "mean_absolute_difference_in_changes_between_members_as_percent_of_their_mean_size": 1.8}}}]}